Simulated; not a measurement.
{"formula": "CaTa4O11", "space_group": "P6_322", "property": "relaxed structure and ground state", "method": {"name": "revPBE", "program": "dft", "in_general": "The crystal is relaxed with density functional theory in a plane-wave PAW code, using revPBE, a GGA functional, with spin. DFT starts from a learned potential's guess (PET-MAD or PET-OMat) where that lies near the starting structure, and from the starting structure too where the guess goes far. A few collinear magnetic orders are tried wherever a moment survives, and the relaxation keeps the starting symmetry unless such an order lowers it. All this is at 0 K, for perfectly ordered crystals, without zero-point energy, spin–orbit coupling, a Hubbard U or long-range dispersion forces."}, "values": {"volume_Å3_per_atom": 13.37, "density_g_per_cm3": 7.3, "formation_energy_eV_per_atom": -2.787, "band_gap_eV": 3.58, "least_direct_gap_eV": 3.66, "magnetic_order": "none"}, "structure": {"cell": {"a": 6.311, "c": 12.404}, "sites": [["Ca", "2c", "1/3", "2/3", 0.25], ["Ta", "2d", "1/3", "2/3", 0.75], ["Ta", "6g", 0.6441, 0, 0], ["O", "4f", "1/3", "2/3", 0.0336], ["O", "6g", 0.2426, 0, 0], ["O", "12i", 0.0558, 0.4338, 0.6556]], "relaxed_in": "revPBE", "starting_structure": "a measured one from the Crystallography Open Database", "before_relaxation": {"space_group": "P6_322", "cell": {"a": 6.217, "c": 12.271}, "sites": [["Ca", "2c", "1/3", "2/3", 0.25], ["Ta", "2d", "1/3", "2/3", 0.75], ["Ta", "6g", 0.6411, 0, 0], ["O", "4f", "1/3", "2/3", 0.038], ["O", "6g", 0.25, 0, 0], ["O", "12i", 0.059, 0.43, 0.656]]}}, "measured": ["Measured at an unlisted temperature: a = 6.217 Å and c = 12.271 Å (Isobe et al., Acta Crystallographica B 31, 908, 1975; COD 2106525). The relaxed volume is 4.2% larger. In the measured cell, the relaxed fractional coordinates put every atom within 0.06 Å of its measured place."], "notes_on_the_results": {"notes": ["Relaxed CaTa₄O₁₁: space group P6_322, 32 atoms in the primitive cell, 13.37 Å³ per atom, 7.30 g/cm³", "Neighbours: Ca has 8 O (6 at 2.50 and 2 at 2.68 Å). Ta1 has 6 O at 2.01 Å [TaO₆ octahedron, angles 82 to 101°]. Ta2 has 7 O (6 at 1.98 to 2.08 and 1 at 2.53 Å) [distorted TaO₇ pentagonal bipyramid]. O1 has 3 Ta at 2.08 Å and 1 Ca at 2.68 Å. O2 has 3 Ta (2 at 1.99 and 1 at 2.53 Å, the nearest two 156° apart). O3 has 2 Ta at 1.98 and 2.01 Å (137° apart) and 1 Ca at 2.50 Å. The shortest Ta–Ta distance is 3.53 Å and Ca–Ta 3.64 Å.", "Formation energy: −2.787 eV per atom, from fcc Ca (space group Fm-3m), bcc Ta (space group Im-3m) and O₂ molecules.", "Magnetism: no moments survive from a start with parallel spins.", "Band gap (revPBE): 3.58 eV, indirect, from A to a point near k = (0.32, 0.32, 0.2). The least direct gap is 3.66 eV, at a point near k = (0, 0, 0.25). Here k is in the reciprocal axes of the conventional cell."]}, "run_times": {"this_calculation": ["The learned potential PET-MAD, first guess at the structure, which DFT may not use (32 atoms): 18 s on 4 vCPUs (AMD EPYC).", "revPBE single point, 2 runs (32 atoms): 34 s (108 k-points) and 39 s (32 k-points, spin-polarised) on 4 vCPUs (AMD EPYC).", "revPBE relaxation (32 atoms, 32 k-points, 6 steps): 30 s on 4 vCPUs (AMD EPYC).", "revPBE single point with band energies, 2 runs (32 atoms, 32 k-points): 14 s (bands at 41 k-points) and 15 s (bands at 33 k-points) on 16 vCPUs (AMD EPYC).", "revPBE single point with band energies (32 atoms, 32 k-points, bands at 12 k-points): 22 s on 4 vCPUs (AMD EPYC).", "Together these used 17 vCPU-minutes."]}}